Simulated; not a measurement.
{"formula": "Mn2Zn5", "space_group": "C2/c", "property": "orbital make-up of the electronic states", "method": {"name": "r²SCAN, with Löwdin's projections of the states", "program": "our DFT code", "known_error": "In our tests on 61 crystals, our DFT code and VASP agreed within 0.05 eV on a centre and 1 point on a share nine times in ten, but another choice of orbitals often changes a share by 10 to 60% of itself, and typically moves a centre by 0.1 eV, or by 0.3 for an early metal's d and 0.7 for a metal's p."}, "notes": ["Our DFT code projects the states on free atoms' orbitals, made orthogonal by Löwdin's method, and our own script averages over energy, so counts and shares are approximate.", "A shell's centre is the mean energy of the middle 80% of its filled states, over all its element's atoms, and its marks are the means around their 10% and 90% points. Its count includes its share of the bonds, so a formally empty shell has one too.", "In our tests against measurement (in arXiv:1505.05245 and arXiv:2007.11150), r²SCAN put the d states of Zn and Cd 1.6 to 3.2 eV too high.", "Energies are from the Fermi level, and states are counted down to −12 eV, or −17 for Zn 3d. A shell may have gaps between its marks, so its centre is a mean and needn't be a level. Weight in a distant band can pull a mark far out, and the centre too.", "Densities of states are of both spins, and are converged to about 5%, except beside narrow peaks and in dips. Those at the Fermi level are averaged over about 0.1 eV, so beside a steep edge they take in its tail.", "The remaining notes are on the crystal's structure and ground state.", "r²SCAN can give a metal moments that are too large, or that the real one lacks, and can choose the wrong order."], "caution": "Some of these results are doubtful; see the notes after them.", "values": {"filled_shells": {"Mn 3d": {"electrons_per_atom": 5.8, "centre_eV": -2.97, "lower_mark_eV": -4.6, "upper_mark_eV": -1.1}, "Zn 3d": {"electrons_per_atom": 10.0, "centre_eV": -7.76, "lower_mark_eV": -8.4, "upper_mark_eV": -7.2}}, "states_at_the_fermi_level_per_eV_per_atom": 0.39, "mean_states_per_eV_per_atom_in_ranges_from_the_fermi_level": {"−1.5 to 0 eV": 0.38, "−0.3 to 0 eV": 0.38, "0 to 0.3 eV": 0.44, "0 to 1.5 eV": 0.44}, "shares_at_the_fermi_level_percent": {"Mn 3d": 49, "Zn 3d": 2, "the rest": 49}, "states_at_the_fermi_level_per_eV_per_atom_of_its_element": {"Mn 3d": 0.67, "Zn 3d": 0.01}}, "structure": {"cell": {"a": 12.16, "b": 4.64, "c": 7.032, "beta": 94.1}, "sites": [["Mn", "8f", 0.0721, 0.1706, 0.1088], ["Zn", "4e", 0, 0.6741, 0.25], ["Zn", "8f", 0.1417, 0.3296, 0.4629], ["Zn", "8f", 0.2144, 0.1711, 0.8258]], "relaxed_in": "r²SCAN", "starting_structure": "a calculated one from the Alexandria database"}, "ground_state": {"method": "r²SCAN", "program": "our DFT code", "energy_above_hull_meV_per_atom": 41, "magnetic_order": "antiferromagnetic"}, "notes_on_the_results": {"notes": ["Within 1.5 eV of the Fermi level the density of states, per eV and atom and averaged over about 0.1 eV, is highest (0.55) at +0.50 eV. Within 1.5 eV of the Fermi level it is lowest (0.29) at +0.90 eV.", "The rest of the states lies in shells that aren't named, such as most elements' outer s, or in no orbital, as between the atoms. At the Fermi level it is so large that the named shells are a poor description. Most metals' empty p shells aren't projected on, so their neighbours' counts and shares take in part of that weight."]}, "run_times": {"this_property": ["Our DFT code, r²SCAN single point with density of states (28 atoms, 120 k-points, 840-point k-mesh for the density of states, spin-polarised): 2.5 min on 16 vCPUs (AMD EPYC)."]}}